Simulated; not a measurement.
{"property": "energy of a planar fault", "host": "ZnO", "host_structure": "wurtzite", "fault": "I1 stacking fault on (0 0 0 1)", "condition": "10×10²⁰ free electrons per cm³", "series": ["The I1 stacking fault on (0 0 0 1) in wurtzite ZnO, by free carriers"], "definition": "The energy is the excess over the perfect crystal, for each unit of the fault's area. The carriers have a uniform background of opposite charge in place of dopants, in the neutral crystal's lattice. The smearing weakens their binding, and a deep level can draw only on the carriers of this short cell.", "method": "r²SCAN, with plane waves and PAW, in a periodic cell of 38 atoms with no vacuum, and one fault in its 50 Å. The stacking defines the structure, so none was searched for. The atoms and the cell relaxed along the normal, keeping the threefold symmetry. The plane waves faded out smoothly about a cutoff of 540 eV, with Gaussian smearing of 0.1 eV, and energies are taken to zero width. It was relaxed on 16×16×1 (generalised) k-points, and its energy is on 31×31×2 (generalised). The DFT code's search for lower electronic states ran on each final structure, on the coarser mesh, and included magnetic ones. HSE06, PBEsol and LDA repeated it as single points on r²SCAN's structures, at 510, 510 and 510 eV. The structures were scaled by 0.999 for PBEsol and 0.986 for LDA, which brings the pure host to that functional's own volume. HSE06 took the coarser mesh, and its energies add r²SCAN's change from that to the finer one. There is no spin–orbit coupling, and no vibration or temperature. Neighbours are listed out to 2.40 Å, or to 1.22 times the nearest one's distance if that is more.", "known_errors": "Against measured intrinsic, I2 and single Shockley faults in 20 semiconductors, the median error was 10% (6 mJ/m²) in r²SCAN, 11% in HSE06, 18% in PBEsol and 29% in LDA. r²SCAN missed by a factor of 1.7 to 4.6 in ZnO, where it was low, and in GaN, InN, BeO, ZnS and ZnSe, where it was high. Other stackings' energies weren't checked. Cells half as long again moved 14 faults' energies by 1.2 mJ/m² (0.5%) on average, and at most by 9 (2.5%). The effect of strain or of carriers hasn't been checked against measurements.", "fault_energy_mJ_per_m2": {"r2SCAN": 29.8, "HSE06": 36.7, "PBEsol": 22.8, "LDA": 21.5}, "agreement": "The methods agree on the sign. They span 15.2, or 55% of their mean size.", "at_the_fault_r2SCAN": {"energy_for_each_cell_of_the_plane_meV": 16.9, "area_of_that_cell_ang2": 9.07, "on_the_coarser_mesh_mJ_per_m2": 34.5, "expansion_along_the_normal_ang": 0.01, "layers_by_cubic_or_hexagonal_stacking": "hhhhhhhhhchhhhhhhhh", "nearest_inequivalent_atoms": [{"element": "O", "height_ang": -4.23, "stacking": "hexagonal", "neighbours_ang": "4 Zn at 1.973", "bader_charge_e": -1.3}, {"element": "Zn", "height_ang": -3.6, "stacking": "hexagonal", "neighbours_ang": "4 O at 1.973", "bader_charge_e": 1.27}, {"element": "O", "height_ang": -1.62, "stacking": "hexagonal", "neighbours_ang": "4 Zn at 1.973", "bader_charge_e": -1.3}, {"element": "Zn", "height_ang": -0.99, "stacking": "cubic", "neighbours_ang": "3 O at 1.972, 1 O at 1.981", "bader_charge_e": 1.27}, {"element": "O", "height_ang": 0.99, "stacking": "cubic", "neighbours_ang": "3 Zn at 1.971, 1 Zn at 1.981", "bader_charge_e": -1.3}, {"element": "Zn", "height_ang": 1.62, "stacking": "hexagonal", "neighbours_ang": "3 O at 1.971, 1 O at 1.978", "bader_charge_e": 1.27}, {"element": "O", "height_ang": 3.6, "stacking": "hexagonal", "neighbours_ang": "3 Zn at 1.971, 1 Zn at 1.978", "bader_charge_e": -1.3}, {"element": "Zn", "height_ang": 4.23, "stacking": "hexagonal", "neighbours_ang": "3 O at 1.971, 1 O at 1.978", "bader_charge_e": 1.27}]}, "perfect_crystal_r2SCAN": {"space_group": "P6_3mc (186)", "unstrained_cell_to_which_the_indices_refer": {"a_ang": 3.236, "b_ang": 3.236, "c_ang": 5.212, "alpha": 90.0, "beta": 90.0, "gamma": 120.0}, "bulk_modulus_at_fixed_shape_and_sites_GPa": 150, "unstrained_gap_eV": 1.26, "atoms": [{"element": "O", "neighbours_ang": "3 Zn at 1.971, 1 Zn at 1.978", "bader_charge_e": -1.3}, {"element": "Zn", "neighbours_ang": "3 O at 1.971, 1 O at 1.978", "bader_charge_e": 1.27}]}, "structure_r2SCAN": {"space_group": "R3m (160)", "cell_ang": [[3.236, 0.0, 0.0], [1.618, 2.802, 0.0], [-1.618, 0.934, 49.521]], "atoms_ang": ["Zn 0.000 0.000 -0.005", "O 1.618 2.802 1.973", "Zn 1.618 0.934 2.600", "O 1.618 0.934 4.579", "Zn 1.618 2.802 5.206", "O 1.618 2.802 7.184", "Zn 1.618 0.934 7.812", "O 1.618 0.934 9.790", "Zn 1.618 2.802 10.418", "O 1.618 2.802 12.396", "Zn 1.618 0.934 13.024", "O 1.618 0.934 15.002", "Zn 1.618 2.802 15.630", "O 1.618 2.802 17.607", "Zn 1.618 0.934 18.237", "O 1.618 0.934 20.213", "Zn 1.618 2.802 20.844", "O 1.618 2.802 22.820", "Zn 1.618 0.934 23.452", "O 1.618 0.934 25.434", "Zn 0.000 1.868 26.063", "O 0.000 1.868 28.041", "Zn 1.618 0.934 28.669", "O 1.618 0.934 30.647", "Zn 0.000 1.868 31.275", "O 0.000 1.868 33.253", "Zn 1.618 0.934 33.881", "O 1.618 0.934 35.859", "Zn 0.000 1.868 36.486", "O 0.000 1.868 38.465", "Zn 1.618 0.934 39.092", "O 1.618 0.934 41.070", "Zn 0.000 1.868 41.698", "O 0.000 1.868 43.676", "Zn 1.618 0.934 44.304", "O 1.618 0.934 46.282", "Zn 0.000 1.868 46.910", "O 0.000 1.868 48.888"]}, "notes_on_the_results": {"doubts": ["In HSE06 the DFT code warned of excitonic_instability. That is a numerical caution on a cell with little or no gap, and not a finding."]}, "run_times": ["r²SCAN relaxation of the perfect crystal, in the DFT code (4 atoms): 13 s on 8 vCPUs (AMD EPYC).", "r²SCAN relaxation of a fault, with single points of it and of the perfect crystal, in the DFT code, in which at least one calculation stopped for want of memory (38 atoms): 1,356 s on 16 vCPUs (AMD EPYC 9755).", "HSE06 single points on r²SCAN's structures, in the DFT code (38 atoms): 1,365 s on 32 vCPUs (AMD EPYC 9755).", "PBEsol search for the perfect crystal's volume, in the DFT code (4 atoms): 4 s on 8 vCPUs (AMD EPYC).", "PBEsol single points on r²SCAN's structures, in the DFT code (38 atoms): 429 s on 32 vCPUs (AMD EPYC 9755).", "LDA search for the perfect crystal's volume, in the DFT code (4 atoms): 6 s on 8 vCPUs (AMD EPYC).", "LDA single points on r²SCAN's structures, in the DFT code (38 atoms): 299 s on 32 vCPUs (AMD EPYC 9755)."]}